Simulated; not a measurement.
{"formula": "Mn2PtCu", "space_group": "I-4m2", "property": "magnetic moments under pressure", "method": {"name": "r²SCAN, from cells of slightly less and more volume with the shape and atoms relaxed, at 0 K", "program": "dft", "known_error": "In our tests of r²SCAN on three strongly magnetic metals, the net moment's fall with pressure was within 12% of the measured one in two of them, but three times too small in YFe₂, and in 29 crystals whose d ln m/d ln V was 1 or more, another meta-GGA found no magnetic order in half, and typically differed by a factor of two in the rest."}, "notes": ["r²SCAN can give V, Cr or Mn moments that are too large, or that the real metal lacks, and may then make it far too soft. In one test, on ten metals in which a third or more of the atoms were of those elements and had at least 1 μB, three bulk moduli were 24 to 43% below the measured ones, and the rest within 18%.", "The values leave out spin–orbit coupling.", "The remaining notes are on the crystal's structure and ground state.", "r²SCAN can give a metal moments that are too large, or that the real one lacks, and can choose the wrong order.", "r²SCAN's large moments on Mn made several metals' volumes over 5% too large in our tests."], "structure": {"cell": {"a": 3.754, "c": 7.829}, "sites": [["Mn", "2a", 0, 0, 0], ["Mn", "2c", 0, 0.5, 0.25], ["Pt", "2b", 0, 0, 0.5], ["Cu", "2d", 0, 0.5, 0.75]], "relaxed_in": "r²SCAN", "starting_structure": "a calculated one from the Alexandria database"}, "values": {"log_moment_slope_with_log_volume": 0.56, "hydrostatic_bulk_modulus_GPa": 145}, "ground_state": {"method": "r²SCAN", "program": "dft", "energy_above_hull_meV_per_atom": 0, "magnetic_order": "ferrimagnetic"}, "notes_on_the_results": {"notes": ["With 2% less and more volume (steps of 0.02 in ln V), and the shape and atoms relaxed, in the same magnetic order, the pressure changes by +3.03 and −2.76 GPa, which is a bulk modulus of 145 GPa. Each 1% of volume changes a by 0.30% and c by 0.40%.", "The integral of the spin density's size, which is 2.08 μB per atom, changes by −1.14% when squeezed and by +1.10% when stretched, so d ln m/d ln V is 0.56.", "The remaining notes are on the crystal's structure and ground state.", "Its opposed Mn moments are equal, as in an antiferromagnet, and it counts as ferrimagnetic only because no symmetry relates their sites."]}, "run_times": {"this_property": ["r²SCAN relaxation in a fixed cell, 7 runs (4 atoms, 3,888 k-points, spin-polarised, 1 step): 15 to 22 s each on 16 vCPUs (AMD EPYC), summing to 1.9 min."]}}